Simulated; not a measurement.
{"formula": "Ca2PtPuO6", "space_group": "C2/m", "property": "orbital make-up of the electronic states", "method": {"name": "r²SCAN+U (U = 1 eV on Pu), with Löwdin's projections of the states", "program": "dft", "known_error": "We haven't tested it with a U on an f shell, and without a U another choice of orbitals often changes a share by 10 to 60% of itself, and typically moves a centre by 0.1 eV, or by 0.3 for an early metal's d and 0.7 for a metal's p."}, "notes": ["The DFT code projects the states on free atoms' orbitals, made orthogonal by Löwdin's method, and our own script averages over energy, so counts and shares are approximate.", "A shell's centre is the mean energy of the middle 80% of its filled states, over all its element's atoms, and its marks are the means around their 10% and 90% points. Its count includes its share of the bonds, so a formally empty shell has one too.", "What a shell has below the lowest energy that is counted, as in the 2s bands of N, O and F, is left out, so its count can be short.", "Energies are from the valence-band top, and states are counted down to −12 eV. A shell may have gaps between its marks, so its centre is a mean and needn't be a level. Weight in a distant band can pull a mark far out, and the centre too.", "The U lowers the filled states of the shell that it acts on and raises the empty ones, so these figures depend on its size.", "In reality the 5f states of Pu are much changed by spin–orbit coupling and by correlation, which are left out, so their figures are only a rough guide.", "The shares of the highest filled and the lowest empty state are means over any states that are degenerate with them. Those within 0.3 eV can differ, since a flatter band nearby can outweigh that state.", "The rest of the states lies in shells that aren't named, such as most elements' outer s, or in no orbital, as between the atoms. Most metals' empty p shells aren't projected on, so their neighbours' counts and shares take in part of that weight.", "The empty d shell of Ca is projected on for the shares, and not for the counts.", "The d shells of Ca and Pu are wide enough to take in part of the neighbours' states, so their weight in the filled states can be too high.", "These states are calculated without spin–orbit coupling, which would split Pt 5d, and could mix or swap the make-up of the band edges.", "The remaining notes are on the crystal's structure and ground state.", "The ground state's two gaps alone don't show whether spin–orbit coupling has inverted the bands.", "With spin–orbit coupling a gap in r²SCAN+U is usually too narrow, unless the bands are inverted, so it needn't be nearer the real one than the gap without.", "r²SCAN+U can choose the wrong magnetic order, or give one to a crystal that really has none."], "caution": "The crystal's structure or ground state is in some doubt; see the notes after the results.", "structure": {"cell": {"a": 10.956, "b": 5.578, "c": 5.083, "beta": 114.62}, "sites": [["Ca", "4i", 0.2392, 0, 0.6947], ["Pt", "2a", 0, 0, 0], ["Pu", "2d", 0, 0.5, 0.5], ["O", "4i", 0.3276, 0, 0.1868], ["O", "8j", 0.0909, 0.2397, 0.3142]], "relaxed_in": "r²SCAN+U (U = 1 eV on Pu)", "starting_structure": "a calculated one from the Alexandria database"}, "values": {"filled_shells": {"Pt 5d": {"electrons_per_atom": 8.2, "centre_eV": -2.36, "lower_mark_eV": -5.8, "upper_mark_eV": -0.4}, "Pu 6d": {"electrons_per_atom": 1.6, "centre_eV": -4.76, "lower_mark_eV": -6.2, "upper_mark_eV": -2.7}, "Pu 5f": {"electrons_per_atom": 4.8, "centre_eV": -2.5, "lower_mark_eV": -4.4, "upper_mark_eV": -0.9}, "O 2p": {"electrons_per_atom": 4.8, "centre_eV": -3.79, "lower_mark_eV": -5.7, "upper_mark_eV": -1.8}}, "shares_within_0.3_eV_of_the_valence_band_top_percent": {"Pt 5d": 52, "O 2p": 36, "Pu 5f": 8, "Ca 3d": 2, "Pu 6d": 1, "the rest": 2}, "shares_within_0.3_eV_of_the_conduction_band_bottom_percent": {"Pu 5f": 72, "O 2p": 19, "Pt 5d": 4, "Ca 3d": 2, "the rest": 3}, "shares_of_the_highest_filled_state_percent": {"Pt 5d": 54, "O 2p": 41, "Ca 3d": 2, "Pu 6d": 1, "the rest": 2}, "shares_of_the_lowest_empty_state_percent": {"Pu 5f": 83, "O 2p": 11, "Ca 3d": 3, "the rest": 3}, "other_spins_edge_below_the_valence_band_top_eV": 0.22, "other_spins_edge_above_the_conduction_band_bottom_eV": 1.52, "top_and_bottom_have_opposite_spins": false}, "ground_state": {"method": "r²SCAN+U", "program": "dft", "energy_above_hull_meV_per_atom": 124, "magnetic_order": "ferromagnetic", "kind_of_order_is_decided_in_this_method": false}, "notes_on_the_results": {"notes": ["The remaining notes are on the crystal's structure and ground state.", "The ground state's moments on plutonium are the spins alone, without the orbital moments that spin–orbit coupling brings. The real moments on plutonium, and their order, may be quite different, or they may vanish.", "The magnetic order is undecided, since the lowest states are too close to rank with confidence.", "The gap depends on the order: in r²SCAN+U and on the same k-points, another state, with opposed spins and no net moment, has a gap that is 0.34 eV wider.", "The electrons with a U may settle in several states, and this is the lowest that a search found in this cell."]}, "run_times": {"this_property": ["r²SCAN+U single point with density of states, 2 runs (10 atoms, 252 k-points, 12×12×12 k-mesh for the density of states, spin-polarised): 76 s to 1.7 min each on 16 vCPUs (Intel Xeon).", "Of these, the runs added for the analysis of the shells (methods run: r²SCAN+U) used 27 vCPU-minutes.", "Of these, the runs added for the analysis of the band edges (methods run: r²SCAN+U) used 20 vCPU-minutes.", "A calculation may also rest on runs that weren't added for it."]}}